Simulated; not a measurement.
{"formula": "YScO2Te", "space_group": "P2_1/m", "property": "effective masses", "method": {"name": "r²SCAN without spin–orbit coupling or phonons, as the bare bands' conductivity masses, averaged over each edge's carriers at 300 K", "program": "The DFT code and BoltzTraP2 26.3.1", "known_error": "In our tests against HSE06 with spin–orbit coupling, r²SCAN's mean masses were 8% off for the electrons of 12 semiconductors and 13% off for the holes of nine, which were mostly too light."}, "notes": ["A carrier's mass is the harmonic mean over directions.", "The distance to the next band is the least at one k-point, among the states within 0.1 eV of the edge.", "Spin–orbit coupling on its heavy atoms can change the masses markedly.", "Coordinates of k are in the reciprocal axes of the conventional cell.", "The remaining notes are on the crystal's structure and ground state.", "The gap in r²SCAN is typically 20 to 30% too narrow, by our tests."], "values": {"electron_mass_mₑ": 0.76, "electron_masses_by_direction_mₑ": {"at 12° from [10−1]": 0.47, "along b": 1.0, "at 19° from [101]": 1.1}, "electron_density_of_states_mass_mₑ": 1.2, "effective_density_of_conduction_states_at_300_K_per_cm3": 3.4e+19, "conduction_bottom_at": "near k = (0.5, 0.45, −0.5)", "distance_to_the_next_conduction_band_eV": 0.0, "hole_mass_mₑ": 0.54, "hole_masses_by_direction_mₑ": {"along b": 0.21, "at 6° from the normal to the ab plane": 1.5, "at 6° from a": 8.7}, "hole_density_of_states_mass_mₑ": 1.4, "effective_density_of_valence_states_at_300_K_per_cm3": 4.2e+19, "valence_top_at": "Γ", "distance_to_the_next_valence_band_eV": 0.53}, "structure": {"cell": {"a": 6.634, "b": 3.987, "c": 7.454, "beta": 108.28}, "sites": [["Y", "2e", 0.177, 0.25, 0.4276], ["Sc", "2e", 0.1423, 0.25, 0.9147], ["O", "2e", 0.982, 0.25, 0.6309], ["O", "2e", 0.9812, 0.25, 0.1092], ["Te", "2e", 0.5409, 0.25, 0.2455]], "relaxed_in": "r²SCAN", "starting_structure": "a calculated one from the Alexandria database"}, "ground_state": {"method": "r²SCAN", "program": "dft", "energy_above_hull_meV_per_atom": 4, "magnetic_order": "none"}, "run_times": {"this_property": ["r²SCAN single point with band energies, 2 runs (10 atoms, 50 k-points): 6 s (bands at 1 k-point) and 19 s (bands at 84 k-points) on 4 vCPUs (AMD EPYC).", "r²SCAN single point with band energies, 4 runs (10 atoms, 50 k-points): from 7 s (bands at 286 k-points) to 13 s (bands at 320 k-points) on 16 vCPUs (AMD EPYC), summing to 43 s.", "BoltzTraP2, band interpolation and Boltzmann transport (10 atoms, 3 bands, 582 irreducible k-points): 7 s on 4 vCPUs (AMD EPYC).", "Together these used 14 vCPU-minutes."]}}